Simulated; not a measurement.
{"formula": "C8H16HgN6S2", "space_group": "C2/c", "property": "effective masses", "method": {"name": "r²SCAN+rVV10 without spin–orbit coupling or phonons, as the bare bands' conductivity masses, averaged over each edge's carriers at 300 K", "program": "The DFT code and BoltzTraP2 26.3.1"}, "notes": ["A carrier's mass is the harmonic mean over directions.", "The distance to the next band is the least at one k-point, among the states within 0.1 eV of the edge.", "A density-of-states mass gives the effective density of states at 300 K, and can lie under the conductivity mass where a band isn't parabolic.", "Spin–orbit coupling on its heavy atoms can change the masses markedly.", "The remaining notes are on the crystal's structure and ground state.", "In a crystal of molecules, the gap in r²SCAN+rVV10 was typically 35 to 45% narrower than by G₀W₀ in our tests."], "caution": "Some of these results are doubtful; see the notes after them.", "values": {"electron_mass_mₑ": 1.9, "electron_masses_by_direction_mₑ": {"along b": 1.2, "at 4° from the normal to the bc plane": 1.6, "at 4° from c": 8.0}, "electron_density_of_states_mass_mₑ": 2.6, "effective_density_of_conduction_states_at_300_K_per_cm3": 1.1e+20, "conduction_bottom_at": "Γ", "distance_to_the_next_conduction_band_eV": 0.0, "hole_mass_mₑ": 11, "hole_masses_by_direction_mₑ": {"at 12° from the normal to the ab plane": 6.2, "along b": 12, "at 12° from a": 29}, "hole_density_of_states_mass_mₑ": 7.8, "effective_density_of_valence_states_at_300_K_per_cm3": 5.5e+20, "valence_top_at": "Γ", "distance_to_the_next_valence_band_eV": 0.0}, "structure": {"cell": {"a": 18.158, "b": 7.309, "c": 13.881, "beta": 127.93}, "sites": [["Hg", "4e", 0, 0.2383, 0.25], ["C", "8f", 0.0822, 0.2918, 0.1976], ["C", "8f", 0.1288, 0.2207, 0.6569], ["C", "8f", 0.1597, 0.1008, 0.8437], ["C", "8f", 0.1809, 0.5002, 0.9907], ["N", "8f", 0.1014, 0.176, 0.7329], ["N", "8f", 0.1324, 0.3064, 0.1731], ["N", "8f", 0.2504, 0.4112, 0.1061], ["H", "8f", 0.032, 0.1616, 0.6913], ["H", "8f", 0.0665, 0.2638, 0.568], ["H", "8f", 0.1128, 0.4649, 0.9656], ["H", "8f", 0.1593, 0.1022, 0.645], ["H", "8f", 0.1848, 0.4534, 0.9194], ["H", "8f", 0.179, 0.3332, 0.6964], ["H", "8f", 0.1898, 0.3512, 0.4989], ["H", "8f", 0.2257, 0.3582, 0.1493], ["S", "8f", 0.1184, 0.0259, 0.9204]], "relaxed_in": "r²SCAN+rVV10", "starting_structure": "a measured one from the Crystallography Open Database"}, "ground_state": {"method": "r²SCAN+rVV10", "program": "dft", "energy_above_hull_meV_per_atom": 192, "magnetic_order": "none"}, "notes_on_the_results": {"notes": ["The remaining notes are on the crystal's structure and ground state.", "Its volume ends 6% smaller than in the measured structure from which it began. The calculation leaves out thermal and zero-point expansion."], "on_the_method": {"known_error": "We have no test on crystals of molecules or on bands as narrow as its holes', whose masses depend strongly on the functional, and whose real carriers often hop as small polarons."}}, "run_times": {"this_property": ["r²SCAN+rVV10 single point with band energies, 7 runs (66 atoms, 24 k-points): from 5 s (bands at 1 k-point) to 1.9 min (bands at 320 k-points) on 16 vCPUs, summing to 5.3 min.", "BoltzTraP2, band interpolation and Boltzmann transport (66 atoms, 12 bands, 446 irreducible k-points): 9 s on 4 vCPUs (AMD EPYC).", "Together these used 86 vCPU-minutes."]}}